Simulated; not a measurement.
{"formula": "Zn2BeO3", "space_group": "Imm2", "property": "surface energy and band edges", "of": {"face": "(1 1 0)", "termination": "half a plane of O, with Zn at 0.46 Å beneath it as cut"}, "method": {"name": "r²SCAN on a slab, with HSE06 for the band edges that are marked so", "program": "dft", "known_error": "In our tests on ten faces, ionisation energies were on average 0.4 eV off in HSE06 and 0.8 in r²SCAN, and up to 1.1 and 1.7 too low (MgO), and seven faces' affinities 0.3 and 0.4 eV off on average, and up to 0.9 and 1.2; the surface energy is untested."}, "notes": ["The cut leaves half of one plane on each side, and a face that ends in a whole plane can have very different values.", "The cut breaks 14.3 Zn–O (1.96 to 1.97 Å) and 4.8 Be–O (1.74 Å) bonds per nm², for the two new faces together.", "The slab is bare and stoichiometric. A learned potential (PET-OMat) chose its cut and starting positions, from which r²SCAN relaxed it, with its middle held. A reconstruction may have been missed.", "The remaining notes are on the crystal's structure and ground state.", "The gap of an oxide of Zn, Cd, In or tetravalent Sn in r²SCAN is often half the real one."], "caution": "Some of these results are doubtful; see the notes after them.", "values": {"surface_energy_J_per_m2": 1.54, "ionisation_energy_eV": 5.83, "electron_affinity_eV": 3.51, "ionisation_energy_hse06_eV": 6.59, "electron_affinity_hse06_eV": 3.02, "gap_at_face_eV": 2.32, "tensile_surface_stress_averaged_over_directions_N_per_m": 1.3, "outer_atoms_move_out_from_slab_middle_A": {"O": -0.09}}, "structure": {"cell": {"a": 2.985, "b": 9.104, "c": 4.371}, "sites": [["Zn", "4d", 0, 0.3382, 0], ["Be", "2a", 0, 0, 0.0028], ["O", "2b", 0, 0.5, 0.298], ["O", "4d", 0, 0.1483, 0.2114]], "relaxed_in": "r²SCAN", "starting_structure": "a calculated one from the Alexandria database", "slab": {"atoms": 84, "thickness_A": 19.9, "surface_cell": {"a": 4.37, "b": 9.58, "gamma": 90.0}}}, "ground_state": {"method": "r²SCAN", "program": "dft", "energy_above_hull_meV_per_atom": 64, "magnetic_order": "none"}, "notes_on_the_results": {"notes": ["Relaxing moves Zn atoms by up to 1.6 Å, so the values are of a face that has rearranged, and may no longer end as it was cut."]}, "run_times": {"this_property": ["The learned potential PET-OMat, first guess at the structure, which DFT may not use (6 atoms): 10 s on 4 vCPUs (Intel Xeon).", "The learned potential PET-OMat, screening and relaxations of candidate slabs, 4 runs (at most 128 atoms): from 27 s (1 face) to 5.8 min (14 faces) on 16 vCPUs, summing to 10 min.", "r²SCAN relaxation in a fixed cell (42 atoms, 8 k-points, cell with vacuum, 4 steps): 70 s on 4 vCPUs (Intel Xeon Platinum 8259CL).", "r²SCAN single point, 3 runs: from 9 s (6 atoms, 192 k-points) to 76 s (42 atoms, 15 k-points, cell with vacuum) on 4 vCPUs (Intel Xeon), summing to 98 s.", "r²SCAN relaxation in a fixed cell, 4 runs (cell with vacuum): from 13 s (30 atoms, 24 k-points, 4 steps) to 34 s (84 atoms, 8 k-points, 6 steps) on 16 vCPUs (AMD EPYC), summing to 96 s.", "r²SCAN relaxation in a fixed cell (18 atoms, 24 k-points, cell with vacuum, 3 steps): 18 s on 4 vCPUs (AMD EPYC).", "r²SCAN single point, 4 runs (cell with vacuum): from 19 s (60 atoms, 15 k-points) to 37 s (84 atoms, 15 k-points) on 16 vCPUs (AMD EPYC), summing to 1.7 min.", "r²SCAN single point, 7 runs: from 8 s (6 atoms, 210 k-points) to 36 s (30 atoms, 35 k-points, cell with vacuum) on 4 vCPUs (AMD EPYC), summing to 2.1 min.", "r²SCAN single point with band energies, 3 runs (cell with vacuum): from 20 s (30 atoms, 35 k-points, bands at 51 k-points) to 54 s (84 atoms, 15 k-points, bands at 21 k-points) on 16 vCPUs (AMD EPYC), summing to 2.0 min.", "r²SCAN single point with band energies, 2 runs (6 atoms, bands at 1 k-point): 4 s (144 k-points) and 5 s (135 k-points) on 4 vCPUs (AMD EPYC).", "HSE06 single point (6 atoms, 144 k-points): 6 s on 16 vCPUs (AMD EPYC).", "HSE06 single point, 3 runs (cell with vacuum): from 13 s (18 atoms, 15 k-points) to 74 s (60 atoms, 6 k-points) on 16 vCPUs (AMD EPYC), summing to 2.1 min.", "Together these used 5.1 vCPU-hours.", "These runs were for 4 cuts of its faces together."]}}